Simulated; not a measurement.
{"formula": "SrSn2Te3", "space_group": "P-3m1", "property": "refractive index and optical absorption", "method": {"name": "r²SCAN+rVV10 by independent particles, moved to HSE06's gap, without excitons, local fields, phonons or spin–orbit coupling", "program": "dft", "known_error": "In our tests on 54 crystals with direct gaps over 1.2 eV, it missed the refractive index measured below the gap by 3% on average, while Abbe numbers were about a quarter too high, and absorption near the edge was often only half the measured."}, "notes": ["If p, d or f levels of Te form a band edge, spin–orbit coupling mixes them, which can brighten a weak or forbidden transition, though not one that parity forbids.", "The onsets share the error of HSE06's gap. In our tests on 150 semiconductors to which it gave 1 to 4 eV, HSE06 missed the measured gap by 0.3 eV on average, and was up to about 1 eV too narrow in ionic ones.", "The remaining notes are on the crystal's structure and ground state.", "Without spin–orbit coupling, a narrow gap in r²SCAN+rVV10 of a compound of Sb, Te, Hg or Tl can be too wide as well as too narrow.", "With spin–orbit coupling a gap in r²SCAN+rVV10 is usually too narrow, so it needn't be nearer the real one than the gap without."], "caution": "Some of these results are doubtful; see the notes after them.", "values": {"refractive_index_at_long_wavelengths": 3.92, "electronic_permittivity": 15.4, "refractive_index_at_589_nm": 5.55, "refractive_index_at_589_nm_by_polarisation": {"across c": 5.74, "along c": 5.16}, "birefringence_at_long_wavelengths": 0.266, "birefringence_at_589_nm": 0.58, "abbe_number": null, "onset_of_direct_absorption_at_1_per_μm_eV": 1.32, "onset_above_band_gap_eV": 0.29, "onset_of_direct_absorption_at_10_per_μm_eV": 1.73, "direct_absorption_at_589_nm_per_μm": 29, "efficiency_of_an_ideal_solar_cell_0.5_μm_thick_by_direct_absorption_percent": 25.3}, "structure": {"cell": {"a": 4.564, "c": 11.264}, "sites": [["Sr", "1a", 0, 0, 0], ["Sn", "2d", "1/3", "2/3", 0.3404], ["Te", "1b", 0, 0, 0.5], ["Te", "2d", "1/3", "2/3", 0.8222]], "relaxed_in": "r²SCAN+rVV10", "starting_structure": "a calculated one from the Open Quantum Materials Database"}, "ground_state": {"method": "r²SCAN+rVV10", "program": "dft", "energy_above_hull_meV_per_atom": 48, "magnetic_order": "none"}, "notes_on_the_results": {"notes": ["Every transition is moved up by 0.18 eV, which makes the least direct gap 1.03 eV, as in HSE06. That is also its band gap.", "The transition across r²SCAN+rVV10's least direct gap, at Γ, is weak: its Kane energy 2|p|²/m is 0.49 eV, as a mean over polarisations (0.00 across c and 1.5 along c). The first transition at that point whose mean Kane energy is 1 eV or more lies 0.30 eV higher.", "The polarisations' onsets lie close together: their spread, from where one reaches 1 per μm to where all do, is 0.03 eV.", "Up to 8 eV, the mean ε₂, smoothed by 0.1 eV, has peaks of 28 at 2.5 eV and 30 at 3.0 eV.", "Light of 589 nm lies above the direct gap, so the index there is the real part of a complex one, which we haven't tested and which can change fast with the wavelength. The mean index doesn't rise from 656 nm to 486, where it is 5.23 and 4.54, so it has no Abbe number.", "Sunlight (AM1.5G) offers 46.8 mA/cm² above the band gap of 1.03 eV, of which a film 500 nm thick on a mirror, with no reflection at its front, absorbs 37.6. With only the radiative loss of a perfect absorber with that gap, a film's efficiency would be 25.3%.", "Spin–orbit coupling, which is left out, narrows the least direct gap by 0.19 eV, and may move the onsets by as much.", "The remaining notes are on the crystal's structure and ground state.", "Another structure of this formula, one from Alexandria in space group Immm, lies 8 meV per atom below the crystal."]}, "run_times": {"this_property": ["HSE06 single point with band energies (6 atoms, 72 k-points, bands at 2 k-points): 18 s on 16 vCPUs (AMD EPYC).", "r²SCAN+rVV10 single point with independent-particle optics (6 atoms, 243 k-points, 84 bands, k·p interpolation between the k-points): 40 s on 4 vCPUs (AMD EPYC).", "r²SCAN+rVV10 single point with independent-particle optics (6 atoms, 243 k-points, 1 k-point for the optics, 16 empty bands): 17 s on 4 vCPUs (AMD EPYC).", "Together these used 8.6 vCPU-minutes."]}}